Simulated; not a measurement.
{"material": "amorphous Mg₂Ta₂O₇ on monolayer WS₂", "family": "amorphous insulators on monolayer channels", "design": {"channel": "WS2", "host": "Ta", "guest": "Mg", "share": 0.5, "nitrogen": 0}, "what": "one cell of amorphous Mg₂Ta₂O₇", "formula": "Mg20Ta20O70", "method": "Quenched from the melt with the learned potential PET-MAD, which also gave the vibrations, and relaxed with its cell in r²SCAN (our DFT code). The gap with vibrations is from one snapshot, so its difference from the gap at rest is noisy. A gap is at Γ. It passes over one filled level for every 20 anions, and up to as many empty ones that are spread over fewer than ten atoms. The optical permittivity is from r²SCAN in VASP.", "check_against_measurements": {"summary": "This method failed its check, against 20 barriers for holes by photoemission on MoS₂ and WS₂ of one or more layers. A change of insulator was 1.31 eV off (root mean square), where 0.5 was allowed and predicting no change gives 1.28. The values were 1.0 eV off, and the worst, one each of TiO₂ and ZnO, 2.5 eV. Three changes of channel on silica were 0.95 eV off, against 0.57. Six conduction edges by internal photoemission were from 0.4 eV too low to 1.4 eV too high. These figures are from before hydrogen was tethered to the anions in the melt. The channel's gap, which the barrier for electrons subtracts, is unchecked, as are the density, the permittivity and the bonds.", "properties": {}}, "caveats": ["By our own rule, a cell is partly crystallised if its cations' strongest Bragg peak is over half a perfect crystal's. Glassy ones have 0.15 to 0.4 of it, and some lie between.", "The hybrid's gaps of these glasses can miss those of real films by about 2 eV either way. Silica's is 9.9 eV against a measured 8.9 (Afanas'ev and Stesmans, 2000)."], "quench_ps": 14.7, "partly_crystallised": false, "density_g_cm3": 5.93, "optical_permittivity_zz": 3.498, "gap_ev": {"r2scan": 4.439, "hse06": 5.538, "dielectric_dependent_pbe0": 6.652, "dielectric_dependent_pbe0_with_vibrations": 6.301}, "cations": {"Mg": {"anions_around": 5.0, "median_bond_angstrom": 2.055}, "Ta": {"anions_around": 5.55, "median_bond_angstrom": 1.948}}, "largest_force_left_ev_angstrom": 0.042, "structure_from_learned_potential": {"lattice_angstrom": [[11.384, 0.0, 0.0], [0.0, 11.384, 0.0], [0.0, 0.0, 11.384]], "sites_fractional": [["Mg", 0.3479, 0.4528, 0.6337], ["O", 0.5572, 0.7461, 0.8268], ["O", 0.9221, 0.9405, 0.6793], ["Ta", 0.8397, 0.7375, 0.0853], ["O", 0.6046, 0.9592, 0.699], ["Ta", 0.499, 0.9088, 0.5843], ["O", 0.1645, 0.3073, 0.9533], ["O", 0.2708, 0.5169, 0.3348], ["Ta", 0.4327, 0.6513, 0.8574], ["O", 0.8098, 0.2309, 0.7384], ["O", 0.4446, 0.6246, 0.0177], ["O", 0.6498, 0.3939, 0.151], ["O", 0.1517, 0.3805, 0.4593], ["Ta", 0.9916, 0.5131, 0.7909], ["O", 0.7051, 0.3438, 0.5121], ["Mg", 0.6723, 0.6921, 0.4487], ["O", 0.3043, 0.1444, 0.082], ["Ta", 0.1824, 0.2555, 0.7755], ["O", 0.0717, 0.5567, 0.9312], ["O", 0.9648, 0.7816, 0.9996], ["Ta", 0.8938, 0.1748, 0.1583], ["O", 0.4298, 0.3335, 0.2047], ["O", 0.2391, 0.5752, 0.5906], ["Ta", 0.5776, 0.2537, 0.2179], ["O", 0.0122, 0.6766, 0.7478], ["Mg", 0.0524, 0.4346, 0.0538], ["O", 0.5529, 0.7569, 0.5806], ["Mg", 0.6838, 0.1113, 0.7085], ["O", 0.5481, 0.2172, 0.3715], ["Ta", 0.1692, 0.8566, 0.4506], ["O", 0.1318, 0.692, 0.3523], ["O", 0.8022, 0.5738, 0.3678], ["Ta", 0.2892, 0.312, 0.0664], ["Mg", 0.0637, 0.8539, 0.163], ["Ta", 0.2041, 0.6076, 0.2043], ["O", 0.045, 0.7797, 0.5313], ["Mg", 0.9375, 0.7049, 0.3922], ["Mg", 0.2966, 0.3379, 0.3543], ["O", 0.5381, 0.935, 0.4233], ["O", 0.1208, 0.0051, 0.107], ["O", 0.5142, 0.8867, 0.163], ["O", 0.2528, 0.483, 0.0996], ["Mg", 0.2696, 0.1055, 0.5374], ["O", 0.9314, 0.1461, 0.5027], ["O", 0.5654, 0.252, 0.7059], ["Ta", 0.8612, 0.1623, 0.8712], ["Mg", 0.6665, 0.9659, 0.1224], ["O", 0.1577, 0.9779, 0.5588], ["O", 0.1184, 0.9349, 0.3169], ["O", 0.7649, 0.2431, 0.9942], ["Mg", 0.3582, 0.779, 0.0738], ["Mg", 0.4227, 0.0249, 0.1047], ["O", 0.3419, 0.7247, 0.2363], ["Mg", 0.0226, 0.0711, 0.6358], ["O", 0.8198, 0.7643, 0.5115], ["O", 0.3363, 0.8364, 0.4531], ["Mg", 0.5076, 0.4705, 0.0723], ["O", 0.8977, 0.3548, 0.4103], ["O", 0.1812, 0.735, 0.0879], ["O", 0.437, 0.0995, 0.5636], ["O", 0.0489, 0.5392, 0.2029], ["Ta", 0.7941, 0.2135, 0.4449], ["Ta", 0.1498, 0.5429, 0.4624], ["O", 0.4114, 0.3475, 0.5107], ["O", 0.2928, 0.7355, 0.8506], ["O", 0.36, 0.9057, 0.6867], ["O", 0.5681, 0.1192, 0.1264], ["O", 0.7186, 0.8305, 0.0239], ["Ta", 0.9093, 0.7859, 0.6507], ["Mg", 0.1103, 0.7273, 0.9142], ["O", 0.1973, 0.2807, 0.2085], ["O", 0.8914, 0.4252, 0.9006], ["O", 0.6832, 0.1267, 0.5337], ["O", 0.1353, 0.8996, 0.8673], ["O", 0.2208, 0.1613, 0.3876], ["Ta", 0.4557, 0.8306, 0.3111], ["O", 0.9847, 0.5558, 0.4884], ["Mg", 0.6925, 0.8704, 0.8412], ["Mg", 0.5009, 0.3606, 0.8241], ["O", 0.8695, 0.4922, 0.6731], ["Mg", 0.0611, 0.2409, 0.4228], ["O", 0.3265, 0.3235, 0.7506], ["Mg", 0.8992, 0.4704, 0.2658], ["O", 0.0226, 0.1396, 0.8052], ["O", 0.8999, 0.3581, 0.1353], ["O", 0.6323, 0.452, 0.9251], ["O", 0.8061, 0.5736, 0.0794], ["Ta", 0.2002, 0.0934, 0.2283], ["O", 0.7803, 0.7499, 0.7526], ["O", 0.3329, 0.9971, 0.2511], ["Ta", 0.2903, 0.9333, 0.8337], ["O", 0.9055, 0.7783, 0.2302], ["O", 0.013, 0.1576, 0.2667], ["O", 0.4253, 0.3499, 0.9774], ["O", 0.1547, 0.1966, 0.6259], ["Ta", 0.5279, 0.2352, 0.5451], ["O", 0.0952, 0.3993, 0.7375], ["O", 0.974, 0.1624, 0.0136], ["Mg", 0.0975, 0.0571, 0.9471], ["O", 0.5633, 0.7154, 0.3259], ["O", 0.3812, 0.9199, 0.9699], ["Mg", 0.6441, 0.6622, 0.6941], ["O", 0.4563, 0.5242, 0.7547], ["O", 0.2537, 0.0971, 0.8364], ["O", 0.8195, 0.0317, 0.1506], ["Ta", 0.7653, 0.4142, 0.0117], ["O", 0.6788, 0.5619, 0.5629], ["O", 0.7552, 0.2124, 0.2785], ["Ta", 0.815, 0.4829, 0.5149], ["O", 0.766, 0.0316, 0.8604]]}, "structure_after_r2scan": {"lattice_angstrom": [[11.326, -0.064, -0.088], [-0.064, 11.238, 0.015], [-0.088, 0.015, 11.496]], "sites_fractional": [["Mg", 0.3541, 0.457, 0.6297], ["O", 0.5542, 0.7503, 0.8285], ["O", 0.9206, 0.9347, 0.6811], ["Ta", 0.839, 0.7409, 0.0827], ["O", 0.6048, 0.9593, 0.7009], ["Ta", 0.4979, 0.9089, 0.5855], ["O", 0.1688, 0.3053, 0.9478], ["O", 0.2729, 0.5182, 0.3352], ["Ta", 0.4314, 0.6522, 0.8579], ["O", 0.8132, 0.2345, 0.7321], ["O", 0.4459, 0.6263, 0.0176], ["O", 0.6546, 0.3952, 0.1488], ["O", 0.1507, 0.38, 0.4544], ["Ta", 0.9891, 0.5098, 0.7946], ["O", 0.7039, 0.3376, 0.5101], ["Mg", 0.6648, 0.6891, 0.4537], ["O", 0.3012, 0.1442, 0.0785], ["Ta", 0.1853, 0.257, 0.7731], ["O", 0.061, 0.5568, 0.9377], ["O", 0.9657, 0.7914, 0.0038], ["Ta", 0.8949, 0.1723, 0.1572], ["O", 0.4329, 0.3364, 0.1978], ["O", 0.2409, 0.5766, 0.5879], ["Ta", 0.5799, 0.2546, 0.2174], ["O", 0.0141, 0.6773, 0.7533], ["Mg", 0.054, 0.4354, 0.0615], ["O", 0.5502, 0.7544, 0.5821], ["Mg", 0.6876, 0.1121, 0.7066], ["O", 0.5491, 0.2198, 0.3695], ["Ta", 0.1676, 0.8575, 0.4528], ["O", 0.1334, 0.6942, 0.353], ["O", 0.7961, 0.5666, 0.368], ["Ta", 0.2918, 0.3138, 0.0638], ["Mg", 0.062, 0.8541, 0.165], ["Ta", 0.2041, 0.6093, 0.2064], ["O", 0.0425, 0.7773, 0.5309], ["Mg", 0.9308, 0.7049, 0.3922], ["Mg", 0.2949, 0.3388, 0.3541], ["O", 0.5412, 0.9354, 0.4262], ["O", 0.1167, 0.0074, 0.1107], ["O", 0.5117, 0.8861, 0.1629], ["O", 0.2449, 0.4824, 0.0998], ["Mg", 0.2698, 0.1087, 0.5408], ["O", 0.9291, 0.1349, 0.5024], ["O", 0.5677, 0.2544, 0.7032], ["Ta", 0.8644, 0.1734, 0.869], ["Mg", 0.6649, 0.9658, 0.1198], ["O", 0.1573, 0.9784, 0.5619], ["O", 0.1182, 0.9368, 0.319], ["O", 0.7621, 0.2386, 0.997], ["Mg", 0.3643, 0.7788, 0.0771], ["Mg", 0.4208, 0.0268, 0.1038], ["O", 0.3407, 0.7265, 0.239], ["Mg", 0.0217, 0.0678, 0.6399], ["O", 0.8167, 0.7571, 0.513], ["O", 0.3364, 0.8409, 0.4539], ["Mg", 0.5137, 0.4723, 0.0689], ["O", 0.8971, 0.3491, 0.4184], ["O", 0.1818, 0.7364, 0.0891], ["O", 0.4389, 0.0986, 0.5617], ["O", 0.0475, 0.5395, 0.2095], ["Ta", 0.7937, 0.2053, 0.4427], ["Ta", 0.1496, 0.5441, 0.4606], ["O", 0.4126, 0.3487, 0.5083], ["O", 0.2901, 0.7349, 0.8489], ["O", 0.3602, 0.9043, 0.6873], ["O", 0.5681, 0.12, 0.1254], ["O", 0.7162, 0.8326, 0.0201], ["Ta", 0.9071, 0.7788, 0.6525], ["Mg", 0.1067, 0.7295, 0.9173], ["O", 0.2005, 0.2791, 0.2067], ["O", 0.8922, 0.4049, 0.8966], ["O", 0.6815, 0.1221, 0.5332], ["O", 0.1348, 0.9034, 0.8689], ["O", 0.2222, 0.1612, 0.3893], ["Ta", 0.4561, 0.8348, 0.3132], ["O", 0.983, 0.5535, 0.4835], ["Mg", 0.6958, 0.871, 0.8379], ["Mg", 0.5024, 0.3619, 0.8217], ["O", 0.8688, 0.4999, 0.6728], ["Mg", 0.0612, 0.2344, 0.4315], ["O", 0.3296, 0.3275, 0.7464], ["Mg", 0.9039, 0.4628, 0.2761], ["O", 0.0254, 0.143, 0.8065], ["O", 0.9002, 0.3593, 0.138], ["O", 0.6339, 0.4529, 0.9238], ["O", 0.8114, 0.5755, 0.0632], ["Ta", 0.2009, 0.0954, 0.2298], ["O", 0.7765, 0.743, 0.7513], ["O", 0.336, 0.0008, 0.2517], ["Ta", 0.2905, 0.9324, 0.8327], ["O", 0.902, 0.7755, 0.2303], ["O", 0.0122, 0.1601, 0.2694], ["O", 0.4238, 0.3565, 0.9728], ["O", 0.1504, 0.2006, 0.6231], ["Ta", 0.5313, 0.2377, 0.5434], ["O", 0.0976, 0.404, 0.7392], ["O", 0.9754, 0.1663, 0.0145], ["Mg", 0.101, 0.0619, 0.9504], ["O", 0.5623, 0.717, 0.3264], ["O", 0.3809, 0.9211, 0.9697], ["Mg", 0.6345, 0.6519, 0.6968], ["O", 0.4647, 0.5295, 0.7507], ["O", 0.2587, 0.0997, 0.8303], ["O", 0.8211, 0.0262, 0.152], ["Ta", 0.7672, 0.4117, 0.0108], ["O", 0.6716, 0.5545, 0.563], ["O", 0.7566, 0.2101, 0.2759], ["Ta", 0.8107, 0.481, 0.5157], ["O", 0.7733, 0.0366, 0.8575]]}, "run_times": ["r²SCAN and HSE06 on the channel in our DFT code, 2 runs (3 to 12 atoms): 22 to 28 s each on 16 vCPUs (AMD EPYC, Intel Xeon).", "melt, quench and vibrations of the glass with PET-MAD, 6 runs (110 atoms): 1,496 to 3,610 s each on 4 vCPUs (AMD EPYC).", "r²SCAN relaxation of the glass in our DFT code, 6 runs (110 atoms): 138 to 618 s each on 16 vCPUs (AMD EPYC, Intel Xeon).", "levels of the glass in our DFT code, once with HSE06 and twice with dielectric-dependent PBE0, 6 runs (110 atoms): 251 to 332 s each on 16 vCPUs (AMD EPYC).", "melt and quench of the film with PET-MAD, 16 runs (133 atoms): 2,240 to 2,686 s each on 4 vCPUs (AMD EPYC).", "relaxation of the sheet on the film with PET-MAD and D3, 16 runs (169 atoms): 433 to 660 s each on 4 vCPUs (AMD EPYC).", "r²SCAN+rVV10 relaxation of the stack in our DFT code, 16 runs (169 atoms): 65 to 116 s each on 16 vCPUs (AMD EPYC, Intel Xeon)."]}